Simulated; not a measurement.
{"subject": "InSb with Si on 3.12% of the In sites (4.5×10²⁰ cm⁻³)", "series": ["Dopants on 3.12% of the In sites of InSb (4.5×10²⁰ cm⁻³)", "Si on In in InSb"], "host": {"name": "InSb", "space_group": "F-43m", "conventional_vectors_ang": {"a": [6.521, 0.0, 0.0], "b": [0.0, 6.521, 0.0], "c": [0.0, 0.0, 6.521]}, "about": "Its lattice was relaxed beforehand in our DFT code, with r²SCAN+rVV10.", "conduction_edge_at": "Γ", "valence_edge_at": "Γ"}, "cell": {"about": "One neutral dopant in a periodic cell with the undoped lattice, so the dopants form an ordered array, all of them substitutional, with no pairs, clusters or compensating defects. It doesn't show whether so much can be dissolved, or how much of it would be active in a real sample. In particular, one neutral dopant can't form a negative DX centre by taking another's electron.", "formula": "In31Sb32Si", "nearest_dopants_apart_ang": 13.0, "vectors_ang": [[13.041, 0.0, 0.0], [0.0, 13.041, 0.0], [0.0, 0.0, 13.041]]}, "structure": {"method": "r²SCAN in VASP 6.6.1 (our patched build), on a k-mesh of 3×3×3, through Γ, with our own optimiser. PBEsol first relaxed 6 starts with no symmetry in a cell of 64 atoms: the dopant on its site, with its neighbours moved out or in, with a bond broken in either of two ways, and shaken. r²SCAN then relaxed the lowest few there, each with the symmetry that it nearly had, and the best once more with no symmetry and a bond stretched. A form with less symmetry is taken only if it's lower by about 0.03 eV. In r²SCAN, a dopant whose valence differs from the replaced atom's began with a moment, and unless one is given lost it, or was lower without it. A hybrid's own relaxation, which wasn't run, might trap a carrier that this leaves free.", "site": "In site, beside 4 Sb", "point_group": "-43m", "keeps_the_site's_symmetry": true, "dopant's_move_ang": 0.0, "bonds_ang": ["Sb 2.650", "Sb 2.650", "Sb 2.650", "Sb 2.650"], "the_replaced_atom's_bonds_ang": ["Sb 2.824", "Sb 2.824", "Sb 2.824", "Sb 2.824"], "atoms_near_the_dopant_ang": ["Si 0.000 0.000 0.000", "Sb -1.530 1.530 -1.530", "Sb -1.530 -1.530 1.530", "Sb 1.530 1.530 1.530", "Sb 1.530 -1.530 -1.530"]}, "lattice_strain": {"method": "r²SCAN in VASP 6.6.1 (our patched build): the doped cell's stress, less the undoped cell's and corrected for the plane waves' cutoff and the forces left on its atoms, over the host's stiffness. This is the strain that would free the cell, to first order, averaged over the dopant's orientations. It includes the free carriers' own effect. The bands below are at the undoped lattice, and the gap's further change is the undoped host's under this strain, in r²SCAN.", "known_error": "Against measured lattices, for 17 dopants in Si, Ge, diamond, GaAs, GaSb and two oxides, the median error in the strain over the dopants' density was 0.25 Å³, or 9%, with every sign right, which passed our check. In those oxides, Nb's in SrTiO₃ was 1% too large, and Sn's in In₂O₃ 37% too small. It has no layered host. ", "mean_linear_strain_percent": -0.102, "linear_strain_over_the_dopants'_density_ang3": -2.27, "gap's_further_change_eV": 0.019}, "bands": {"method": "Each method is a self-consistent run in VASP 6.6.1 (our patched build) on the structure above, with a Gaussian smearing of 0.08 eV and no spin–orbit coupling. Our own script unfolds its orbitals by projecting them on the host's Bloch states. A doped cell's band edge is where most of the weight of the host's edge state has gone, so the dopant's own states may lie in the gap beyond it. Where the dopant splits degenerate states, an edge or valley is the mean of those that fold onto one k-point of the cell. Changes are from the same cell with no dopant, and an edge's own shift is against the mean potential at the cores of the host's atoms beyond the dopant's neighbours. A share on an atom is that of the weight within all the atoms' spheres. Carriers count as free where over half of their orbital (or 35%, if that gives a whole number of them) lies on the host's few states nearest the edge, or nearly all on its nearest dozen, and the edge itself holds some. Two filled orbitals that share one such state evenly count as one. The plane waves reach 330 eV, with the PAW files In_d_GW, Sb_GW and Si_GW. The undoped host's Fermi surface for that many carriers comes from fine k-meshes of its primitive cell, in the same method, at 0 K, and gives the rigid bands' values. The unfolded band's shift and slope at 2 pairs of k-points then give the values with the dopant, and those with the same carriers in a uniform background in its place. Those points lie away from the array's Bragg planes, on HSE06's surface for the nearest of 0.5, 1, 2 or 3 carriers in the cell. An ordered array also slows an orbital just by mixing in the host's states that it folds nearby, as a random alloy wouldn't. So the slope is divided by that which the same mixture of up to 14 of the nearest would have in the rigid bands. The Fermi level and the edges keep the array's repulsion between those states, except among nearly level ones, whose mean is taken. The optical mass is ne²/ε₀ωp², with ωp unscreened, so a measured plasma edge lies lower by about √ε∞. It has no enhancement by phonons. None of these functionals has the carriers' dynamical screening, which narrows a real doped crystal's gap, and only the hybrid has part of their exchange. The absorption edge is the lowest vertical transition that the carriers don't block, whether or not it's allowed, with no excitons or band tails. The band that holds no carriers is taken to shift as its edge does. The array folds host states near the conduction edge onto each other, and the dopant's self-consistent potential mixes them. The scattering potential is the root-mean-square matrix element between those that first become nearly level, about 0.74 eV from the edge and 0.83 Å⁻¹ apart, times the cell's volume. Where a second band is nearly level at the same wavevector, the mean includes the element with it too, which may be zero by symmetry. In the Born approximation the rate of scattering between them goes as its square. It isn't a mobility, and says nothing of scattering between other states. It's left out where the dopant mixes them strongly with further levels.", "known_error": "The masses missed our check against measured plasma energies: for 10 pairs of host and dopant, HSE06's median error was 32%, and the meta-GGAs' 19 to 34%. In HSE06, Mo in In₂O₃ got no mass, and counts as a miss. P in Ge was within 1%, Sn in In₂O₃ about 10% too light, C in GaAs 45% too heavy, and Nb in SrTiO₃ 65% too light. Two labs' masses for Al in ZnO themselves differ by a factor of 1.8. The rise of the absorption edge, or of the Fermi level over the valence edge, missed our check: for 10 donors in oxides and GaN, HSE06's was always above the measured one, by a median of 0.24 eV, or 82%, and the meta-GGAs' by 0.23 to 0.29 eV. It had the right order in 39 of the 41 pairs of one lab's samples that differ by over 0.05 eV. The gap's narrowing by carriers missed our check: for Si in β-Ga₂O₃ and Zn in GaAs, HSE06 gave only about 12% of that inferred from measurements, and the meta-GGAs about 5%. In our tests on F in ZnO and Al in Si, a cutoff of 620 eV with finer grids moved the meta-GGAs' change of gap, Fermi level and mass by at most 1%. For Al in 54 atoms of Si, a finer k-mesh moved HSE06's by 3%, 1% and under 1%. The array's shape matters. For 147 dopants in two shapes of cell, scaled to one concentration, r²SCAN's change of gap differed by a median of 0.012 eV (28% of it), and for one in ten by over 0.04 eV, or more than its own size. Between two shapes of cell, for 120 donors and acceptors in r²SCAN, the dopant's effect on the Fermi level differed by a median of 0.006 eV (2% of its depth), and for one in ten by over 0.04 eV (9%). Its effect on the mass differed by under 4% of the mass for nine in ten. ", "HSE06, a screened hybrid": {"k_mesh": "2×2×2, shifted off Γ", "spin": "It was run without spin.", "outcome": "Each dopant gives 1 free electron to the host's conduction band, or 4.5×10²⁰ cm⁻³.", "undoped_gap_eV": 0.317, "gap_change_eV": -0.132, "conduction_edge": {"shift_eV": -0.179, "weight_kept_percent": 89, "on_the_dopant_percent": 3.2, "split_between": [{"shift_eV": -0.179, "weight_percent": 88}, {"shift_eV": 0.516, "weight_percent": 9}]}, "valence_edge": {"shift_eV": -0.046, "weight_kept_percent": 98, "on_the_dopant_percent": 0.2}, "free_electrons": {"with_the_dopant": {"fermi_level_above_the_conduction_edge_eV": 1.049, "fermi_level_above_the_valence_edge_eV": 1.234, "absorption_edge's_rise_eV": 0.969, "optical_mass_in_electron_masses": 0.171, "unscreened_plasma_energy_eV": 1.91}, "undoped_in_a_uniform_background": {"gap_change_eV": -0.012, "fermi_level_above_the_conduction_edge_eV": 0.973, "absorption_edge's_rise_eV": 1.014, "optical_mass_in_electron_masses": 0.175, "unscreened_plasma_energy_eV": 1.89}, "undoped_with_rigid_bands": {"fermi_level_above_the_conduction_edge_eV": 0.979, "absorption_edge's_rise_eV": 1.031, "optical_mass_in_electron_masses": 0.176, "unscreened_plasma_energy_eV": 1.88, "states_at_the_fermi_level_per_eV_cm3": 2.5e+21}}, "band_at_the_fermi_surface": {"slope_over_the_undoped_band's": 1.03, "at_each_pair_of_k_points": [1.02, 1.04], "with_only_the_seven_nearest_put_down_to_the_array": 1.03, "with_the_array's_own_slowing": 1.03, "weight_kept_percent": 95, "on_the_dopant_percent": 6.2, "mostly_in_its_shell": "s", "on_the_replaced_atom_when_undoped_percent": 1.7}, "scattering_potential_for_electrons_eV_ang3": 260.0, "notes": ["The dopant's effect on the Fermi level's depth is uncertain, as another method's note shows."]}, "r²SCAN, a meta-GGA": {"k_mesh": "6×6×6, shifted off Γ", "spin": "It was run without spin.", "outcome": "Each dopant gives 1 free electron to the host's conduction band, or 4.5×10²⁰ cm⁻³.", "gap_change_eV": -0.111, "conduction_edge": {"shift_eV": -0.157, "weight_kept_percent": 89, "on_the_dopant_percent": 3.0, "split_between": [{"shift_eV": -0.157, "weight_percent": 89}, {"shift_eV": 0.49, "weight_percent": 8}]}, "valence_edge": {"shift_eV": -0.047, "weight_kept_percent": 98, "on_the_dopant_percent": 0.2}, "free_electrons": {"with_the_dopant": {"fermi_level_above_the_conduction_edge_eV": 1.004, "fermi_level_above_the_valence_edge_eV": 0.999, "absorption_edge's_rise_eV": 0.939, "optical_mass_in_electron_masses": 0.176, "unscreened_plasma_energy_eV": 1.88}, "undoped_in_a_uniform_background": {"gap_change_eV": -0.002, "fermi_level_above_the_conduction_edge_eV": 0.938, "absorption_edge's_rise_eV": 0.982, "optical_mass_in_electron_masses": 0.179, "unscreened_plasma_energy_eV": 1.87}, "undoped_with_rigid_bands": {"fermi_level_above_the_conduction_edge_eV": 0.942, "absorption_edge's_rise_eV": 0.988, "optical_mass_in_electron_masses": 0.179, "unscreened_plasma_energy_eV": 1.86, "states_at_the_fermi_level_per_eV_cm3": 2.6e+21}, "rigid_bands'_change_with_spin_orbit_coupling": {"fermi_level's_depth_eV": -0.122, "optical_mass_percent": -1}}, "band_at_the_fermi_surface": {"slope_over_the_undoped_band's": 1.02, "at_each_pair_of_k_points": [1.01, 1.03], "with_only_the_seven_nearest_put_down_to_the_array": 1.02, "with_the_array's_own_slowing": 1.02, "weight_kept_percent": 95, "on_the_dopant_percent": 5.8, "mostly_in_its_shell": "s", "on_the_replaced_atom_when_undoped_percent": 1.7}, "scattering_potential_for_electrons_eV_ang3": 230.0, "notes": ["The dopant's effect on the Fermi level's depth is uncertain. Against the uniform background it's +0.07 eV by the sampled k-points, but -0.01 eV by the two cells' own k-meshes, of a depth of 1.00 eV.", "The conduction edge has fallen below the valence edge, so the gap is inverted."]}, "TASK, a meta-GGA made for band gaps": {"k_mesh": "6×6×6, shifted off Γ", "spin": "It was run without spin.", "outcome": "Each dopant gives 1 free electron to the host's conduction band, or 4.5×10²⁰ cm⁻³.", "gap_change_eV": -0.112, "conduction_edge": {"shift_eV": -0.163, "weight_kept_percent": 92, "on_the_dopant_percent": 3.3}, "valence_edge": {"shift_eV": -0.051, "weight_kept_percent": 98, "on_the_dopant_percent": 0.2}, "free_electrons": {"with_the_dopant": {"fermi_level_above_the_conduction_edge_eV": 1.039, "fermi_level_above_the_valence_edge_eV": 1.33, "absorption_edge's_rise_eV": 0.993, "optical_mass_in_electron_masses": 0.189, "unscreened_plasma_energy_eV": 1.81}, "undoped_in_a_uniform_background": {"gap_change_eV": -0.009, "fermi_level_above_the_conduction_edge_eV": 0.991, "absorption_edge's_rise_eV": 1.047, "optical_mass_in_electron_masses": 0.19, "unscreened_plasma_energy_eV": 1.81}, "undoped_with_rigid_bands": {"fermi_level_above_the_conduction_edge_eV": 0.994, "absorption_edge's_rise_eV": 1.06, "optical_mass_in_electron_masses": 0.191, "unscreened_plasma_energy_eV": 1.8, "states_at_the_fermi_level_per_eV_cm3": 2.8e+21}}, "band_at_the_fermi_surface": {"slope_over_the_undoped_band's": 1.01, "at_each_pair_of_k_points": [1.04, 0.99], "with_only_the_seven_nearest_put_down_to_the_array": 1.01, "with_the_array's_own_slowing": 1.01, "weight_kept_percent": 94, "on_the_dopant_percent": 5.5, "mostly_in_its_shell": "s", "on_the_replaced_atom_when_undoped_percent": 1.5}, "scattering_potential_for_electrons_eV_ang3": 240.0, "notes": ["The dopant's effect on the Fermi level's depth is uncertain. Against the uniform background it's +0.05 eV by the sampled k-points, but +0.00 eV by the two cells' own k-meshes, of a depth of 1.04 eV."]}, "LAK, a meta-GGA made for gaps and bonding": {"k_mesh": "6×6×6, shifted off Γ", "spin": "It was run without spin.", "outcome": "Each dopant gives 1 free electron to the host's conduction band, or 4.5×10²⁰ cm⁻³.", "gap_change_eV": -0.124, "conduction_edge": {"shift_eV": -0.17, "weight_kept_percent": 87, "on_the_dopant_percent": 3.6, "split_between": [{"shift_eV": -0.17, "weight_percent": 86}, {"shift_eV": 0.416, "weight_percent": 11}]}, "valence_edge": {"shift_eV": -0.046, "weight_kept_percent": 98, "on_the_dopant_percent": 0.2}, "free_electrons": {"with_the_dopant": {"fermi_level_above_the_conduction_edge_eV": 0.935, "fermi_level_above_the_valence_edge_eV": 1.156, "absorption_edge's_rise_eV": 0.856, "optical_mass_in_electron_masses": 0.184, "unscreened_plasma_energy_eV": 1.84}, "undoped_in_a_uniform_background": {"gap_change_eV": -0.005, "fermi_level_above_the_conduction_edge_eV": 0.859, "absorption_edge's_rise_eV": 0.9, "optical_mass_in_electron_masses": 0.184, "unscreened_plasma_energy_eV": 1.84}, "undoped_with_rigid_bands": {"fermi_level_above_the_conduction_edge_eV": 0.861, "absorption_edge's_rise_eV": 0.907, "optical_mass_in_electron_masses": 0.184, "unscreened_plasma_energy_eV": 1.84, "states_at_the_fermi_level_per_eV_cm3": 2.7e+21}}, "band_at_the_fermi_surface": {"slope_over_the_undoped_band's": 1.0, "at_each_pair_of_k_points": [0.96, 1.03], "with_only_the_seven_nearest_put_down_to_the_array": 1.0, "with_the_array's_own_slowing": 1.0, "weight_kept_percent": 94, "on_the_dopant_percent": 6.4, "mostly_in_its_shell": "s", "on_the_replaced_atom_when_undoped_percent": 1.6}, "scattering_potential_for_electrons_eV_ang3": 250.0, "notes": ["The dopant's effect on the Fermi level's depth is uncertain. Against the uniform background it's +0.08 eV by the sampled k-points, but -0.01 eV by the two cells' own k-meshes, of a depth of 0.93 eV."]}}, "run_times": ["PBEsol relaxation of a doped cell in VASP, 6 runs (64 atoms): 272 to 770 s each on 8 vCPUs (AMD EPYC, Intel Xeon).", "r²SCAN relaxation of a doped cell in VASP, 2 runs (64 atoms): 915 to 3,866 s each on 32 vCPUs (AMD EPYC).", "r²SCAN bands of the doped cell in VASP (64 atoms): 1,079 s on 32 vCPUs (AMD EPYC).", "r²SCAN stress of the doped cell in VASP (64 atoms): 1,841 s on 32 vCPUs (AMD EPYC).", "r²SCAN stress of the undoped cell in VASP (64 atoms): 1,483 s on 32 vCPUs (AMD EPYC).", "r²SCAN bands of the undoped cell in VASP (64 atoms): 1,337 s on 32 vCPUs (AMD EPYC).", "r²SCAN bands of the undoped cell with carriers in a uniform background in VASP (64 atoms): 1,053 s on 32 vCPUs (Intel Xeon).", "TASK bands of the doped cell in VASP (64 atoms): 1,686 s on 32 vCPUs (AMD EPYC).", "TASK bands of the undoped cell in VASP (64 atoms): 1,021 s on 32 vCPUs (Intel Xeon).", "TASK bands of the undoped cell with carriers in a uniform background in VASP (64 atoms): 1,226 s on 32 vCPUs (AMD EPYC).", "LAK bands of the doped cell in VASP (64 atoms): 1,586 s on 32 vCPUs (AMD EPYC).", "LAK bands of the undoped cell in VASP (64 atoms): 1,173 s on 32 vCPUs (AMD EPYC).", "LAK bands of the undoped cell with carriers in a uniform background in VASP (64 atoms): 1,298 s on 32 vCPUs (AMD EPYC).", "HSE06 bands of the doped cell in VASP (64 atoms): 4,869 s on 32 vCPUs (Intel Xeon).", "HSE06 bands of the undoped cell in VASP (64 atoms): 4,522 s on 32 vCPUs (Intel Xeon).", "HSE06 bands of the undoped cell with carriers in a uniform background in VASP (64 atoms): 6,129 s on 32 vCPUs (Intel Xeon)."]}